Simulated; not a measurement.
{"formula": "Ba2YBiO6", "space_group": "Fm-3m", "property": "surface energy and band edges", "of": {"face": "(1 1 0)", "termination": "half a plane of O, with half a plane of O at 0.09 Å and Ba2YBiO2 at 1.57 Å beneath it as cut"}, "method": {"name": "r²SCAN on a slab, with HSE06 for the band edges that are marked so", "program": "dft", "known_error": "In our tests on ten faces, ionisation energies were on average 0.4 eV off in HSE06 and 0.8 in r²SCAN, and up to 1.1 and 1.7 too low (MgO), and seven faces' affinities 0.3 and 0.4 eV off on average, and up to 0.9 and 1.2; the surface energy is untested."}, "notes": ["The band edges are the crystal's own, and leave out the face's states in the gap.", "The cut isn't flat, but goes round some atoms.", "The cut breaks 22.9 Ba–O (3.04 Å), 3.8 Bi–O (2.09 Å) and 3.8 Y–O (2.21 Å) bonds per nm², for the two new faces together.", "The slab is bare and stoichiometric. A learned potential (PET-OMat) chose its cut and starting positions, from which r²SCAN relaxed it, with its middle held. A reconstruction may have been missed.", "The remaining notes are on the crystal's structure and ground state.", "A real form can lie above another if it is made at high pressure or temperature. DFT can also misrank two forms, as r²SCAN puts rutile above anatase, and hcp Co above bcc.", "The gap in r²SCAN is typically 20 to 30% too narrow, by our tests."], "structure": {"cell": {"a": 8.604}, "sites": [["Ba", "8c", 0.25, 0.25, 0.25], ["Y", "4a", 0, 0, 0], ["Bi", "4b", 0.5, 0.5, 0.5], ["O", "24e", 0.2571, 0, 0]], "relaxed_in": "r²SCAN", "starting_structure": "a measured one from the Crystallography Open Database", "slab": {"atoms": 60, "thickness_A": 18.3, "surface_cell": {"a": 6.08, "b": 8.6, "gamma": 90.0}}}, "values": {"surface_energy_J_per_m2": 1.18, "ionisation_energy_eV": 6.31, "electron_affinity_eV": 3.5, "ionisation_energy_hse06_eV": 7.04, "electron_affinity_hse06_eV": 3.17, "gap_at_face_eV": 1.57, "filled_surface_states_above_valence_top_eV": 0.49, "empty_surface_states_below_conduction_bottom_eV": 0.75, "tensile_surface_stress_averaged_over_directions_N_per_m": 0.6, "outer_atoms_move_out_from_slab_middle_A": {"O": -0.57}}, "ground_state": {"method": "r²SCAN", "program": "dft", "energy_above_hull_meV_per_atom": 7, "magnetic_order": "none"}, "notes_on_the_results": {"notes": ["The values leave out spin–orbit coupling, which takes the crystal's gap from 2.81 to 2.85 eV, and can move both band edges.", "The remaining notes are on the crystal's structure and ground state.", "The crystal lies 7 meV per atom above another structure of this formula, one built by analogy with a form of Ba₂TbBiO₆, in space group C2/m."]}, "run_times": {"this_property": ["The learned potential PET-OMat, first guess at the structure, which DFT may not use (10 atoms): 9 s on 4 vCPUs (AMD EPYC).", "The learned potential PET-OMat, screening and relaxations of candidate slabs, 3 runs (at most 128 atoms): from 84 s (1 face) to 4.2 min (8 faces) on 16 vCPUs (Intel Xeon), summing to 8.0 min.", "r²SCAN single point, 12 runs: from 17 s (40 atoms, 12 k-points, cell with vacuum) to 3.2 min (100 atoms, 54 k-points, cell with vacuum) on 16 vCPUs (AMD EPYC), summing to 9.7 min.", "r²SCAN single point, 9 runs: from 8 s (10 atoms, 80 k-points) to 57 s (10 atoms, 1,134 k-points) on 4 vCPUs (AMD EPYC), summing to 3.4 min.", "r²SCAN relaxation in a fixed cell, 9 runs (cell with vacuum): from 17 s (30 atoms, 9 k-points, 7 steps) to 5.4 min (100 atoms, 24 k-points, 8 steps) on 16 vCPUs (AMD EPYC), summing to 11 min.", "r²SCAN single point with band energies, 3 runs (cell with vacuum): from 41 s (50 atoms, 25 k-points, bands at 10 k-points) to 96 s (100 atoms, 8 k-points, bands at 14 k-points) on 16 vCPUs (AMD EPYC), summing to 3.1 min.", "r²SCAN single point with band energies (10 atoms, 4×4×4 k-mesh, bands at 1 k-point): 6 s on 4 vCPUs (AMD EPYC).", "HSE06 single point (10 atoms, 4×4×4 k-mesh): 13 s on 16 vCPUs (AMD EPYC).", "HSE06 single point, 3 runs (cell with vacuum): from 3.5 min (30 atoms, 9 k-points) to 4.1 h (60 atoms, 8 k-points) on 16 vCPUs (AMD EPYC), summing to 4.3 h.", "Together these used 78 vCPU-hours.", "These runs were for 5 cuts of its faces together."]}}